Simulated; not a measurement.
{"formula": "C13H12O2S2", "space_group": "P-1", "property": "relaxed structure and formation energy", "method": {"name": "r²SCAN+rVV10", "program": "dft", "known_error": "On molecular and organic crystals with hydrogen in our tests, none with a Hubbard U, it put 14 formation energies 0.1 eV per atom below their measured enthalpies, and made volumes 5% too small, on average. Its competing phases and elements may have used any of our builds. Put on one zero, their energies agreed within 0.13 meV per atom in nine of ten, but about one magnetic run in fifty ended in another state."}, "notes": ["The hull is built from a list of measured and predicted phases of these elements, in the same method. Most of those were relaxed by a learned potential and then loosely by DFT, which in a few left the potential's cell as it was.", "The formation energy leaves out zero-point energy, which matters with so much hydrogen.", "The cohesive energy is relative to free atoms, and not to free molecules.", "An organic compound can lie far above the hull and still keep, since its bonds change only over high barriers.", "The groups are judged by their atoms' distances, and leave out bonds to metals.", "A label such as C1 counts that element's sites, in the structure's order.", "The formation energy is relative to graphite, H₂ molecules, O₂ molecules and orthorhombic S₈.", "Our list of phases has no other structure of this formula, so none was compared.", "In a crystal of molecules, the gap in r²SCAN+rVV10 was typically 35 to 45% narrower than by G₀W₀ in our tests."], "values": {"formation_energy_eV_per_atom": -0.072, "energy_above_hull_meV_per_atom": 237, "cohesive_energy_eV_per_atom": 4.9, "band_gap_eV": 3.41, "gap_is_direct": false, "least_direct_gap_eV": 3.48, "density_g_per_cm3": 1.5, "volume_Å3_per_atom": 10.07, "magnetic_order": "none", "covalent_groups_of_non_metals_per_formula_unit": {"C13H12O2S2": 1}, "dimensions_of_bonding": 0, "is_polar": false, "nearest_neighbours_Å": {"C–H": 1.08, "C–C": 1.39, "O–S": 1.5}, "neighbours": {"C1, C2, C3, C4, C6, C8, C9, C11, C12 and C13": "1 H at 1.08 to 1.09 Å and 2 C at 1.39 Å (C–C–C 119 to 120°)", "C5 and C10": "2 C at 1.39 Å (122° apart) and 1 S at 1.79 to 1.80 Å", "C7": "2 H at 1.09 and 1.10 Å (110° apart) and 2 S at 1.81 and 1.84 Å (S–C–S 112°)", "H1, H2, H3, H4, H5, H6, H7, H8, H9, H10, H11 and H12": "1 C at 1.08 to 1.10 Å", "O1 and O2": "1 S at 1.50 Å", "S1 and S2": "1 O at 1.50 Å and 2 C at 1.79 to 1.84 Å"}, "lowest_mixture_of_other_formulas": [{"formula": "C", "share_of_atoms": 0.379}, {"formula": "CH4", "space_group": "I-43m", "share_of_atoms": 0.345, "formation_energy_eV_per_atom": -0.258, "structure_is_from": "the Materials Project"}, {"formula": "H2O", "space_group": "R-3", "share_of_atoms": 0.207, "formation_energy_eV_per_atom": -1.067, "structure_is_from": "the Materials Project"}, {"formula": "S", "share_of_atoms": 0.069}], "energy_above_that_mixture_meV_per_atom": 237}, "structure": {"cell": {"a": 8.16, "b": 8.586, "c": 9.013, "alpha": 109.16, "beta": 100.72, "gamma": 91.17}, "sites": [["C", "2i", 0.0032, 0.1764, 0.4497], ["C", "2i", 0.0219, 0.8059, 0.8578], ["C", "2i", 0.1272, 0.1573, 0.2221], ["C", "2i", 0.1399, 0.1484, 0.3754], ["C", "2i", 0.1449, 0.787, 0.6318], ["C", "2i", 0.1598, 0.7784, 0.7849], ["C", "2i", 0.2534, 0.5542, 0.3909], ["C", "2i", 0.2925, 0.2137, 0.8355], ["C", "2i", 0.299, 0.3637, 0.8071], ["C", "2i", 0.4084, 0.6518, 0.1907], ["C", "2i", 0.4123, 0.8015, 0.1634], ["C", "2i", 0.4366, 0.1317, 0.8503], ["C", "2i", 0.4491, 0.4329, 0.7953], ["H", "2i", 0.011, 0.1712, 0.5695], ["H", "2i", 0.0308, 0.7958, 0.9758], ["H", "2i", 0.1392, 0.5029, 0.4105], ["H", "2i", 0.1859, 0.4266, 0.7967], ["H", "2i", 0.1745, 0.1622, 0.8458], ["H", "2i", 0.2357, 0.1391, 0.1667], ["H", "2i", 0.257, 0.1212, 0.4375], ["H", "2i", 0.2777, 0.7513, 0.8456], ["H", "2i", 0.2987, 0.8638, 0.1542], ["H", "2i", 0.3551, 0.4751, 0.4029], ["H", "2i", 0.4324, 0.0145, 0.871], ["H", "2i", 0.4555, 0.5508, 0.7755], ["O", "2i", 0.0846, 0.6805, 0.182], ["O", "2i", 0.4685, 0.7363, 0.6559], ["S", "2i", 0.2095, 0.5564, 0.1869], ["S", "2i", 0.324, 0.7615, 0.5391]], "relaxed_in": "r²SCAN+rVV10", "before_relaxation": {"source": "a measured one from the Crystallography Open Database", "space_group": "P-1", "cell": {"a": 8.254, "b": 8.904, "c": 9.069, "alpha": 106.88, "beta": 98.78, "gamma": 90.9}, "sites": [["C", "2i", 0.0022, 0.1834, 0.4498], ["C", "2i", 0.0134, 0.7966, 0.8517], ["C", "2i", 0.1301, 0.1662, 0.2256], ["C", "2i", 0.1382, 0.156, 0.3758], ["C", "2i", 0.1411, 0.7782, 0.6284], ["C", "2i", 0.1508, 0.7686, 0.7791], ["C", "2i", 0.2568, 0.5588, 0.3935], ["C", "2i", 0.2979, 0.202, 0.8322], ["C", "2i", 0.3017, 0.3491, 0.8121], ["C", "2i", 0.411, 0.6612, 0.1925], ["C", "2i", 0.4129, 0.8084, 0.1715], ["C", "2i", 0.4397, 0.1233, 0.8405], ["C", "2i", 0.4471, 0.4198, 0.8007], ["H", "2i", 0.006, 0.175, 0.552], ["H", "2i", 0.02, 0.79, 0.952], ["H", "2i", 0.161, 0.513, 0.413], ["H", "2i", 0.203, 0.402, 0.81], ["H", "2i", 0.207, 0.159, 0.839], ["H", "2i", 0.225, 0.148, 0.171], ["H", "2i", 0.235, 0.133, 0.43], ["H", "2i", 0.248, 0.746, 0.831], ["H", "2i", 0.316, 0.855, 0.17], ["H", "2i", 0.343, 0.497, 0.406], ["H", "2i", 0.44, 0.027, 0.861], ["H", "2i", 0.453, 0.522, 0.787], ["O", "2i", 0.0919, 0.6827, 0.1887], ["O", "2i", 0.4579, 0.7219, 0.6496], ["S", "2i", 0.2185, 0.5659, 0.194], ["S", "2i", 0.3206, 0.7519, 0.5357]]}}, "measured": ["Measured at an unlisted temperature: a = 8.254 Å, b = 8.904 Å, c = 9.069 Å, α = 106.88°, β = 98.78° and γ = 90.90° (Acta Crystallographica C, 2003; COD 2013327). The relaxed volume is 7.2% smaller. In the measured cell, the relaxed fractional coordinates put every atom but H within 0.16 Å of its measured place, and every H within 0.31 Å. A measured place of H is often rough, above all where it was found with X-rays, which hardly see H and put it too near the atom that it is bonded to."], "notes_on_the_results": {"notes": ["DFT reaches this structure both by itself and after a learned potential has taken the relaxation's first steps. No distortion of lower symmetry was looked for, except any that an order of spins or orbitals brings, so the crystal may be unstable against one.", "Its volume ends 7% smaller than in the measured structure from which it began. The calculation leaves out thermal and zero-point expansion.", "The strongest bonds, judged by their lengths, form separate C₁₃H₁₂O₂S₂ groups, and the shortest contact between those is H–O at 2.21 Å. Between atoms other than H it is C–O at 3.17 Å.", "No moments survive from a start with parallel spins.", "The band gap is indirect, from the zone-boundary point k = (0.5, 0.5, −0.5) to a point near k = (−0.35, 0.31, 0.21). The least direct gap lies at a point near k = (−0.46, 0.23, 0.43). Here k is in the reciprocal axes of the conventional cell."]}, "run_times": {"relaxation_and_ground_state": ["The learned potential PET-MAD, first guess at the structure, which DFT may not use (58 atoms): 46 s on 4 vCPUs (AMD EPYC).", "r²SCAN+rVV10 single point, 2 runs (58 atoms, 18 k-points, spin-polarised): 8 to 9 s each on 16 vCPUs (AMD EPYC).", "r²SCAN+rVV10 relaxation, 5 runs (58 atoms): from 5 s (18 k-points, 2 steps) to 17 s (96 k-points, 2 steps) on 16 vCPUs (AMD EPYC), summing to 59 s.", "r²SCAN+rVV10 single point with band energies, 3 runs (58 atoms, 18 k-points): from 14 s (bands at 78 k-points) to 35 s (bands at 59 k-points) on 16 vCPUs, summing to 72 s.", "Together these used 43 vCPU-minutes."]}}